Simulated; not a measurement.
{"guest": "Br", "face": "γ-TiAl(110)", "about": "Br in place of Ti, from the face inwards. That bears on whether it gathers at the face of a growing film of TiAl, or is buried in it. The face was cut from the crystal with a = 2.81, c = 4.06 Å, with Al outermost. Its indices are those of the usual four-atom cell, whose a is √2 times that one. In r²SCAN+rVV10 a thinner clean slab has a lower magnetic state, which isn't used.", "method": "Plane-wave PAW DFT in VASP 6.6.1, with its usual datasets at 450 eV. rev-vdW-DF2 made the structures, from the proposals of the learned potential PET-MAD. RPBE, BEEF-vdW and r²SCAN+rVV10 are single points on those, with all lengths scaled to each one's own lattice. The face is an ideal one, in a small cell with no other defect, and energies are electronic unless they say otherwise. The slab is Al30Ti24, 11.2 Å thick with its lowest 18 atoms held, in a cell of 0.68 nm² by 24.7 Å. Its k-mesh is 3×3 for structures and 4×4 shifted for energies, which are extrapolated from a Gaussian smearing of 0.2 eV, and have a dipole correction. The slab's runs have no spin, and each state was tested for a magnet from one start in rev-vdW-DF2. Against rev-vdW-DF2's, lengths are +1.2% in RPBE, +0.4% in BEEF-vdW, +0.0% in r²SCAN+rVV10. The guest is counted from HBr less ½ H2, in the gas, and the atom that it replaces from solid Ti, which needn't be in equilibrium with this compound.", "search": "One Ti atom was replaced in each of 2 of its planes. At each site, PET-MAD relaxed 32 starts up to 1.5 Å off the site, and DFT the lowest one or two that stayed within 2.4 Å of it and left the other atoms on theirs. Any structure in which whole planes of the film had slid was set aside, even if lower, since these values are for the unfaulted film. The guest may be lower between the atoms, on top of the face, or where a neighbour has filled the site, none of which is sought here, and nor is any barrier.", "known_errors": ["Our check against measurements, mostly quoted ones, had only lone atoms in pure metals, with no halogen and only two on a lattice site. It added the interstitials' zero-point energies. For the deepest H's energy against the enthalpy of solution in the bulk, in 14 cases (H), rev-vdW-DF2 was off by a mean 0.11 eV (24% of their mean size), and by 21% in the changes between them, which met our mark. The first figure is 42% in RPBE, 52% in BEEF-vdW and 23% in r²SCAN+rVV10. For the face's state against the deepest, beside the enthalpy of segregation, in 15 cases (C, S, Si and H), rev-vdW-DF2 was off by a mean 0.29 eV (23% of their mean size), and by 56% in the changes between them, which missed our mark. The first figure is 25% in RPBE, 25% in BEEF-vdW and 30% in r²SCAN+rVV10. Those on a lattice site were off by 0.70 eV (50%) and 0.75 eV (79%), against measurements that we had marked beforehand as weak.", "In random samples, the differences between a case's states and tops moved by a mean 0.01 eV (1% of their mean size) and at most 0.10 eV, in 174 cases, with two more k-points each way in rev-vdW-DF2. Lone atoms' formation energies then moved by a mean 0.01 eV (1% of their mean size) and at most 0.14 eV, in 171 cases. The Bader charges' grid wasn't tested.", "Our DFT code, a second code with its own datasets, differed on the energies between states and tops by a mean 0.02 eV (1% of their mean size) and at most 0.14 eV, in 122 cases, and in r²SCAN+rVV10 by a mean 0.02 eV (1% of their mean size) and at most 0.15 eV, in 122 cases. It didn't repeat the formation energies.", "On lattice sites, a larger slab moved those differences in rev-vdW-DF2 by a mean 0.11 eV (13% of their mean size) and at most 0.53 eV, in 18 cases, and the formation energies by a mean 0.09 eV (5% of their mean size) and at most 0.59 eV, in 20 cases.", "Between the atoms, a larger slab moved those differences in rev-vdW-DF2 by a mean 0.08 eV (4% of their mean size) and at most 0.37 eV, in 9 cases, and the formation energies by a mean 0.05 eV (4% of their mean size) and at most 0.20 eV, in 9 cases.", "With three times the starts, on the same potential, 1 of 119 states and 1 of 15 tops were new or over 0.05 eV lower."], "sites": [{"site_under_the_outermost_atoms_Å": 1.3, "outcome": "No minimum was found with the guest on that site. DFT's starts ended 2 with the guest over 2.4 Å from the site."}, {"site_under_the_outermost_atoms_Å": 4.2, "the_guest_lies": "in the site", "formation_energy_eV": {"rev-vdW-DF2": 2.18, "RPBE": 2.89, "BEEF-vdW": 2.68, "r²SCAN+rVV10": 2.65, "range": "0.71 eV, 27% of their mean size", "signs": "agree"}, "in_rev-vdW-DF2": {"move_off_the_site_Å": 0.0, "height_over_the_clean_face's_outermost_atoms_Å": -4.15, "nearest_neighbours_Å": {"Ti": [2.6, 2.63, 2.7, 2.7], "Al": [2.94, 2.94, 2.95, 2.95, 2.99, 2.99, 3.0, 3.0]}, "bader_charge_e": -0.97, "largest_move_of_a_film_atom_Å": 0.21, "it_and_its_neighbours_Å": "Br 0.00 0.00 -4.15; Ti 0.00 0.00 -6.75; Ti 0.00 0.00 -1.52; Ti 0.90 -2.54 -4.14; Ti -0.90 2.54 -4.14; Al -1.53 -2.08 -5.57; Al 1.53 2.08 -5.56; Al 2.49 -0.68 -5.59; Al -2.49 0.69 -5.59; Al -1.54 -2.09 -2.67; Al 1.54 2.09 -2.67; Al -2.50 0.68 -2.65; Al 2.50 -0.68 -2.65"}}], "run_times": ["rev-vdW-DF2 single points on a crystal at several volumes in VASP, 2 runs (2 atoms): 267 to 539 s each on 16 vCPUs (AMD EPYC, Intel Xeon).", "RPBE single points on a crystal at several volumes in VASP, 2 runs (2 atoms): 44 to 63 s each on 16 vCPUs (AMD EPYC).", "BEEF-vdW single points on a crystal at several volumes in VASP, 2 runs (2 atoms): 256 to 542 s each on 16 vCPUs (AMD EPYC, Intel Xeon).", "r²SCAN+rVV10 single points on a crystal at several volumes in VASP, 2 runs (2 atoms): 143 to 160 s each on 16 vCPUs (AMD EPYC).", "a search with the learned potential PET-MAD, 3 runs (54 atoms): 42 to 65 s each on 16 vCPUs (AMD EPYC, Intel Xeon).", "rev-vdW-DF2 relaxation of a slab in VASP, with the learned potential PET-MAD choosing the steps, 5 runs (54 atoms): 562 to 2,294 s each on 16 vCPUs (AMD EPYC, Intel Xeon).", "rev-vdW-DF2 single point on a slab in VASP, with Bader's charges by critic2, 2 runs (54 atoms): 422 to 651 s each on 16 vCPUs (AMD EPYC, Intel Xeon).", "RPBE, BEEF-vdW and r²SCAN+rVV10 single points on a slab in VASP, 2 runs (54 atoms): 2,292 to 3,557 s each on 16 vCPUs (AMD EPYC, Intel Xeon).", "rev-vdW-DF2 test for spin in VASP, 2 runs (54 atoms): 1,442 to 1,877 s each on 16 vCPUs (AMD EPYC).", "rev-vdW-DF2 relaxation of a molecule, and its single points in four functionals, in VASP, 2 runs (2 atoms): 132 to 145 s each on 16 vCPUs (AMD EPYC)."]}